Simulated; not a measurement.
{"molecule": "TiCpMe3", "what": "How (cyclopentadienyl)trimethyltitanium ionises, takes up an electron and breaks into ions, in the gas", "formula": "C8H14Ti", "ligands": {"Cp": "cyclopentadienyl", "Me": "methyl"}, "about": "Each species is calculated as one molecule in vacuum, in its lowest form found. Molecules are chosen to fill series, and some have never been made.", "series": ["The ions of MCpMe3, in the gas", "The ions of TiCpX3, in the gas", "The ions of TiCp₄₋ₙMeₙ, in the gas", "The ions of TiCpMeₙ, in the gas", "Ions by the loss of Cp from MCpMe3, in the gas", "Ions by the loss of Cp from TiCpX3, in the gas", "Ions by the loss of Cp from TiCpMeₙ, in the gas", "Ions by the loss of Me from MCpMe3, in the gas", "Ions by the loss of X from TiCpX3, in the gas", "Ions by the loss of Me from TiCp₄₋ₙMeₙ, in the gas", "Ions by the loss of Me from TiCpMeₙ, in the gas"], "method": {"program": "PySCF 2.15.1, with density fitting. Our own code converges most of its orbitals, by direct minimisation, moves the atoms, and does some of its sums in a faster order.", "structures": "Relaxed in ωB97X-D3(BJ) and def2-TZVP (def2-SVP on C and H past 12 atoms), with core potentials beyond Kr, and with diffuse s and p functions for an anion. Differences of its forces gave the harmonic vibrations. Hirshfeld's charges and spins rest on spherical, spin-restricted Hartree–Fock atoms in their ground configurations, with fractional fillings.", "search": "A neutral's shapes, conformers and spins were searched with the learned potential OrbMol-v2, and then with DFT. Each ion was relaxed in its likely spins, first in def2-SVP, from the neutral's structure, from forms that the potential proposed and, with up to 8 atoms, from stretched and bent ones. It's the lowest form that any start reached, even if its bonds changed. Other isomers weren't searched for, and may lie lower.", "energies": "Differences of single points on those structures, with all electrons and scalar relativity (X2C), in x2c-TZVPPall with diffuse s, p and d functions (on H, x2c-TZVPall with a diffuse s). Each electronic state is the lowest found in ωB97X-D3(BJ), and the other methods start from it. Open shells are unrestricted, and so is a singlet where that was found to lower it. The main method is ωB97M-V, whose VV10 term is added after convergence, and B2GP-PLYP is a double hybrid. Each species has the spin that is lowest in ωB97M-V, unless all three other functionals put another lower. PBE0, and r²SCAN more so, tend to spread a hole or an extra electron too widely, which makes such ions too stable. An anion counts only if it holds its electron, in ωB97M-V and at its own structure, since the energy of one that doesn't depends on the basis.", "shared_terms": "Every method's value includes the same spin–orbit shift, from two-component X2C with Boettger's screening, in a split-valence basis, with 30% exact and 70% non-collinear Slater exchange, whose spin part is scaled where a transition metal's spin would otherwise change. In tests that scaling itself lowered a state by up to 0.14 eV (2% of an ionisation energy), and which states had it isn't recorded. The shift can also miss much of a degenerate level's lowering, which matters most in small radicals of heavy metals. Adiabatic values and thresholds are for 0 K, with the same unscaled zero-point energies. Vertical ones have none. An affinity is positive where the anion lies below the neutral.", "neutrals_whose_search_was_refined_in_PBE0-D3(BJ)_in_dft": ["TiCpMe3", "TiMe3", "Cp", "TiCpMe2", "CH3"]}, "checks_against_measurements": ["On 24 measured vertical ionisation energies of transition metals' compounds (d⁰ and d¹⁰ halides and oxides, metallocenes and two carbonyls), ωB97M-V is off by a mean of 0.22 eV (2.3%), which passes the limit of 5% that was set beforehand, as do its trends. It had no case like this one, so this counts as unchecked.", "On 23 measured adiabatic ionisation energies of transition metals' compounds (small oxides, carbonyls, Cp compounds and three monofluorides), ωB97M-V is off by a mean of 0.22 eV (2.9%), which passes the limit of 5% that was set beforehand, as do its trends. It had no case like this one, so this counts as unchecked.", "On 36 measured adiabatic electron affinities of transition metals' compounds (mostly oxides and carbonyls, with only two halides), ωB97M-V is off by a mean of 0.20 eV (9.8%), which passes the limit of 12% that was set beforehand, as do its trends. It had no case like this one, so this counts as unchecked.", "On 14 measured vertical detachment energies (two thirds of them of metal halides' closed-shell anions), ωB97M-V is off by a mean of 0.13 eV (2.7%), but that is too few to judge. It gave no value for 1 more. Its mean signed error is -2.0%, and its largest is 0.22 eV. Its differences between related molecules are 17% off, and 5 of the 5 that are clearly not zero have the right sign. The other methods' mean errors are PBE0-D3(BJ) 11.1% on 14, r²SCAN-D4 15.0% on 14, B2GP-PLYP-D3(BJ) 5.4% on 14, CCSD(T) 1.2% on 14.", "On 16 measured thresholds of dissociative ionisation (of halomethanes, three hydrides and three carbonyls), ωB97M-V is off by a mean of 0.25 eV (2.1%), which passes the limit of 3% that was set beforehand, as do its trends. It had no case like this one, so this counts as unchecked.", "Vertical affinities and the other thresholds have no check of their own."], "check_of_the_search": "120 of these molecules, of up to 25 atoms, were drawn at random and calculated again from other starts, with twice the search. Of 63 main-group ones, 59 kept their ionisation energies and adiabatic affinity within 0.05 eV (about 0.5% of an ionisation energy), and in 1 a value changed by over 0.2 eV or only one search found the ion. Of 57 with a transition metal, 54 kept their ionisation energies and adiabatic affinity within 0.05 eV (about 0.5% of an ionisation energy), and in none a value changed by over 0.2 eV or only one search found the ion.", "check_in_a_second_code": "Psi4 1.11 repeated ωB97M-V's single points for 56 small molecules drawn at random, from its own first guess and with no search for the electronic state. Of 99 adiabatic ionisation energies and affinities, 88 agree within 0.02 eV (about 0.2% of an ionisation energy, or 1% of an affinity), and 9 differ by over 0.1 eV. In 8 of those Psi4's total energies are the higher, as they would be if it stopped in a higher state. The median difference is 0.3 meV. ", "doubts": ["For 53 smaller compounds of Ti(IV), ωB97M-V's adiabatic affinities were a median 0.24 eV (14%) above CCSD(T)'s, its covalent bond energies 0.31 eV (8%) below, and its thresholds of attachment 0.37 eV (15%) below. The double hybrid's medians were within about 0.1 eV.", "Some of these results are doubtful; see the notes after them."], "ionisation": {"vertical_ionisation_energy": {"eV": {"ωB97M-V": 9.07, "PBE0-D3(BJ)": 8.77, "r²SCAN-D4": 8.53, "B2GP-PLYP-D3(BJ)": 9.1}, "agreement": "They agree on its sign, and span 0.57 eV (6% of ωB97M-V's).", "of_which_eV": {"spin–orbit": -0.01}}, "adiabatic_ionisation_energy": {"the_ion_is": "rearranged", "eV": {"ωB97M-V": 6.27, "PBE0-D3(BJ)": 6.21, "r²SCAN-D4": 6.49, "B2GP-PLYP-D3(BJ)": 6.47}, "agreement": "They agree on its sign, and span 0.28 eV (4% of ωB97M-V's).", "of_which_eV": {"zero-point": 0.19, "spin–orbit": 0.0}}, "the_ion's_relaxation_from_the_neutral's_structure_in_ωB97M-V_eV": -2.99, "the_orbital_that_is_emptied_in_ωB97M-V": {"percent_on": {"C 2p": 89, "Ti 3d": 7}, "rms_radius_Å": 1.9, "without_that_electron_it_is_a": "doublet"}, "notes": ["TiCpMe3⁺ has 2 new Ti–H contacts at a bonding distance (2.09, 2.16 Å) and 1 new C–C contact at a bonding distance (1.53 Å).", "A spectrum is unlikely to show the adiabatic value, since that form is so unlike the neutral, and a barrier may lie between them.", "In the search's def2-SVP, the lowest form with the neutral's bonds is a doublet 2.4 eV higher, which may not be a minimum."]}, "attachment": {"vertical_electron_affinity": {"eV": {"ωB97M-V": 0.25, "PBE0-D3(BJ)": 0.14, "r²SCAN-D4": 0.08, "B2GP-PLYP-D3(BJ)": -0.02}, "agreement": "They leave its sign open, as one is within 0.05 eV of zero, and span 0.27 eV (108% of ωB97M-V's).", "of_which_eV": {"spin–orbit": 0.0}}, "adiabatic_electron_affinity": {"eV": {"ωB97M-V": 0.79, "PBE0-D3(BJ)": 0.65, "r²SCAN-D4": 0.52, "B2GP-PLYP-D3(BJ)": 0.51}, "agreement": "They agree on its sign, and span 0.28 eV (35% of ωB97M-V's).", "of_which_eV": {"zero-point": 0.11, "spin–orbit": 0.0}}, "anion's_vertical_detachment_energy": {"eV": {"ωB97M-V": 1.12, "PBE0-D3(BJ)": 0.97, "r²SCAN-D4": 0.8, "B2GP-PLYP-D3(BJ)": 0.8}, "agreement": "They agree on its sign, and span 0.32 eV (29% of ωB97M-V's).", "of_which_eV": {"spin–orbit": 0.0}}, "the_ion's_relaxation_from_the_neutral's_structure_in_ωB97M-V_eV": -0.43, "the_extra_electron's_orbital_in_the_relaxed_anion_in_ωB97M-V": {"percent_on": {"Ti 3d": 86, "C 2p": 6, "H 1s": 4}, "rms_radius_Å": 1.3, "without_that_electron_it_is_a": "singlet"}}, "breaking": {"a_threshold_is": "The least energy that an electron has to bring, for two parts at rest in their lowest forms. An ion can appear later than that, since no barrier or rate of breaking is calculated, and attachment happens only at the molecule's resonances, which aren't calculated either. A negative threshold means that the step gives out energy. To break a bond into neutrals or an ion pair, an electron usually has to excite the molecule first, which can take several eV more than the energy given. Only the breaks that are listed were calculated, and another, such as one within a ligand or the loss of H2 or HX, may need less.", "breaks": [{"parts": [{"species": "TiMe3", "name": "trimethyltitanium", "spins": {"TiMe3": "doublet", "TiMe3⁺": "singlet", "TiMe3⁻": "triplet"}, "in_ωB97M-V_eV": {"adiabatic ionisation energy": 6.99, "adiabatic electron affinity": 0.52}}, {"species": "Cp", "name": "cyclopentadienyl radical", "spins": {"Cp": "doublet", "Cp⁺": "triplet", "Cp⁻": "singlet"}, "in_ωB97M-V_eV": {"adiabatic ionisation energy": 8.32, "adiabatic electron affinity": 1.78}}], "thresholds": [{"bond dissociation energy at 0 K": "TiCpMe3 → TiMe3 + Cp", "eV": {"ωB97M-V": 3.66, "PBE0-D3(BJ)": 3.66, "r²SCAN-D4": 3.73, "B2GP-PLYP-D3(BJ)": 4.03}, "agreement": "They agree on its sign, and span 0.37 eV (10% of ωB97M-V's).", "of_which_eV": {"zero-point": -0.27, "spin–orbit": 0.0}}, {"dissociative ionisation": "e⁻ + TiCpMe3 → TiMe3⁺ + Cp + 2 e⁻", "eV": {"ωB97M-V": 10.65, "PBE0-D3(BJ)": 10.56, "r²SCAN-D4": 10.49, "B2GP-PLYP-D3(BJ)": 10.89}, "agreement": "They agree on its sign, and span 0.40 eV (4% of ωB97M-V's).", "of_which_eV": {"zero-point": -0.24, "spin–orbit": 0.0}, "dissociation_energy_of_TiCpMe3⁺_into_these_in_ωB97M-V_eV": 4.37}, {"dissociative ionisation": "e⁻ + TiCpMe3 → TiMe3 + Cp⁺ + 2 e⁻", "eV": {"ωB97M-V": 11.97, "PBE0-D3(BJ)": 11.9, "r²SCAN-D4": 11.92, "B2GP-PLYP-D3(BJ)": 12.21}, "agreement": "They agree on its sign, and span 0.31 eV (3% of ωB97M-V's).", "of_which_eV": {"zero-point": -0.19, "spin–orbit": 0.0}, "dissociation_energy_of_TiCpMe3⁺_into_these_in_ωB97M-V_eV": 5.7}, {"dissociative attachment": "e⁻ + TiCpMe3 → TiMe3⁻ + Cp", "eV": {"ωB97M-V": 3.13, "PBE0-D3(BJ)": 3.18, "r²SCAN-D4": 3.34, "B2GP-PLYP-D3(BJ)": 3.58}, "agreement": "They agree on its sign, and span 0.45 eV (14% of ωB97M-V's).", "of_which_eV": {"zero-point": -0.34, "spin–orbit": 0.0}, "dissociation_energy_of_TiCpMe3⁻_into_these_in_ωB97M-V_eV": 3.92}, {"dissociative attachment": "e⁻ + TiCpMe3 → TiMe3 + Cp⁻", "eV": {"ωB97M-V": 1.87, "PBE0-D3(BJ)": 1.92, "r²SCAN-D4": 2.04, "B2GP-PLYP-D3(BJ)": 2.19}, "agreement": "They agree on its sign, and span 0.32 eV (17% of ωB97M-V's).", "of_which_eV": {"zero-point": -0.27, "spin–orbit": 0.0}, "dissociation_energy_of_TiCpMe3⁻_into_these_in_ωB97M-V_eV": 2.66}, {"ion pair": "e⁻ + TiCpMe3 → TiMe3⁺ + Cp⁻ + e⁻", "eV": {"ωB97M-V": 8.86, "PBE0-D3(BJ)": 8.83, "r²SCAN-D4": 8.81, "B2GP-PLYP-D3(BJ)": 9.05}, "agreement": "They agree on its sign, and span 0.24 eV (3% of ωB97M-V's).", "of_which_eV": {"zero-point": -0.24, "spin–orbit": 0.0}}]}, {"parts": [{"species": "TiCpMe2", "name": "(cyclopentadienyl)dimethyltitanium", "spins": {"TiCpMe2": "doublet", "TiCpMe2⁺": "singlet", "TiCpMe2⁻": "triplet"}, "in_ωB97M-V_eV": {"adiabatic ionisation energy": 6.77, "adiabatic electron affinity": 0.63}}, {"species": "CH3", "name": "methyl radical", "spins": {"CH3": "doublet", "CH3⁺": "singlet", "CH3⁻": "singlet"}, "in_ωB97M-V_eV": {"adiabatic ionisation energy": 9.74, "adiabatic electron affinity": 0.05}}], "thresholds": [{"bond dissociation energy at 0 K": "TiCpMe3 → TiCpMe2 + CH3", "eV": {"ωB97M-V": 2.28, "PBE0-D3(BJ)": 2.29, "r²SCAN-D4": 2.38, "B2GP-PLYP-D3(BJ)": 2.47}, "agreement": "They agree on its sign, and span 0.19 eV (8% of ωB97M-V's).", "of_which_eV": {"zero-point": -0.2, "spin–orbit": 0.0}}, {"dissociative ionisation": "e⁻ + TiCpMe3 → TiCpMe2⁺ + CH3 + 2 e⁻", "eV": {"ωB97M-V": 9.05, "PBE0-D3(BJ)": 8.91, "r²SCAN-D4": 8.83, "B2GP-PLYP-D3(BJ)": 8.97}, "agreement": "They agree on its sign, and span 0.22 eV (2% of ωB97M-V's).", "of_which_eV": {"zero-point": -0.14, "spin–orbit": 0.0}, "dissociation_energy_of_TiCpMe3⁺_into_these_in_ωB97M-V_eV": 2.78}, {"dissociative ionisation": "e⁻ + TiCpMe3 → TiCpMe2 + CH3⁺ + 2 e⁻", "eV": {"ωB97M-V": 12.01, "PBE0-D3(BJ)": 12.28, "r²SCAN-D4": 12.53, "B2GP-PLYP-D3(BJ)": 12.24}, "agreement": "They agree on its sign, and span 0.52 eV (4% of ωB97M-V's).", "of_which_eV": {"zero-point": -0.16, "spin–orbit": 0.0}, "dissociation_energy_of_TiCpMe3⁺_into_these_in_ωB97M-V_eV": 5.74}, {"dissociative attachment": "e⁻ + TiCpMe3 → TiCpMe2⁻ + CH3", "eV": {"ωB97M-V": 1.65, "PBE0-D3(BJ)": 1.7, "r²SCAN-D4": 1.78, "B2GP-PLYP-D3(BJ)": 1.97}, "agreement": "They agree on its sign, and span 0.32 eV (19% of ωB97M-V's).", "of_which_eV": {"zero-point": -0.28, "spin–orbit": 0.0}, "dissociation_energy_of_TiCpMe3⁻_into_these_in_ωB97M-V_eV": 2.44}, {"dissociative attachment": "e⁻ + TiCpMe3 → TiCpMe2 + CH3⁻", "eV": {"ωB97M-V": 2.23, "PBE0-D3(BJ)": 2.36, "r²SCAN-D4": 2.51, "B2GP-PLYP-D3(BJ)": 2.52}, "agreement": "They agree on its sign, and span 0.29 eV (13% of ωB97M-V's).", "of_which_eV": {"zero-point": -0.23, "spin–orbit": 0.0}, "dissociation_energy_of_TiCpMe3⁻_into_these_in_ωB97M-V_eV": 3.02}, {"ion pair": "e⁻ + TiCpMe3 → TiCpMe2⁺ + CH3⁻ + e⁻", "eV": {"ωB97M-V": 9.0, "PBE0-D3(BJ)": 8.98, "r²SCAN-D4": 8.96, "B2GP-PLYP-D3(BJ)": 9.02}, "agreement": "They agree on its sign, and span 0.06 eV (1% of ωB97M-V's).", "of_which_eV": {"zero-point": -0.17, "spin–orbit": 0.0}}]}], "notes": ["In ωB97M-V the lowest dissociative ionisation here is e⁻ + TiCpMe3 → TiCpMe2⁺ + CH3 + 2 e⁻, at 9.05 eV. It's the lowest in the other methods too.", "In ωB97M-V the lowest dissociative attachment here is e⁻ + TiCpMe3 → TiCpMe2⁻ + CH3, at 1.65 eV. It's the lowest in the other methods too."]}, "structures": [{"species": "TiCpMe3", "spin": "singlet", "in_ωB97X-D3(BJ)": {"parts": [{"part": "Ti", "count": 1, "Hirshfeld_charge_e": 0.44}, {"part": "Cp", "count": 1, "distances_Å": {"Ti–C": [2.361, 2.364, 2.365, 2.366, 2.368]}, "Hirshfeld_charge_e": 0.04}, {"part": "Me", "count": 3, "distances_Å": {"Ti–C": 2.078}, "Hirshfeld_charge_e": -0.16}], "angles_degrees": {"C–Ti–C": [103, 104], "C–Ti–Cp": [115]}, "zero_point_energy_eV": 5.167, "atoms_Å": "Ti 0.000 0.000 0.000; C 0.510 2.144 0.862; C -0.160 2.326 -0.372; C 0.653 1.794 -1.402; C 1.825 1.272 -0.800; C 1.738 1.489 0.597; H 0.132 2.430 1.843; H -1.152 2.761 -0.501; H 0.408 1.766 -2.462; H 2.635 0.757 -1.316; H 2.473 1.176 1.338; C -0.968 -0.702 -1.700; H -0.277 -0.908 -2.535; H -1.766 -0.032 -2.061; H -1.429 -1.657 -1.386; C 1.255 -1.569 0.527; H 1.700 -1.444 1.528; H 2.065 -1.753 -0.198; H 0.596 -2.458 0.548; C -1.460 -0.066 1.477; H -1.894 -1.080 1.395; H -2.267 0.672 1.342; H -1.042 0.050 2.491"}}, {"species": "TiCpMe3⁺", "spin": "doublet", "⟨S²⟩_in_ωB97M-V": 0.76, "starts_relaxed": {"by the learned potential": 24, "by DFT": 4}, "in_ωB97X-D3(BJ)": {"parts": [{"part": "Ti", "count": 1, "Hirshfeld_charge_e": 0.44, "Hirshfeld_spin": 0.91}, {"part": "Cp", "count": 1, "distances_Å": {"Ti–C": [2.286, 2.3, 2.301, 2.327, 2.329]}, "Hirshfeld_charge_e": 0.22, "Hirshfeld_spin": 0.05}, {"part": "Me", "count": 1, "distances_Å": {"Ti–C": 2.357}, "Hirshfeld_charge_e": 0.22, "Hirshfeld_spin": 0.03}, {"part": "Me", "count": 1, "distances_Å": {"Ti–C": 2.564}, "Hirshfeld_charge_e": 0.2, "Hirshfeld_spin": 0.03}, {"part": "Me", "count": 1, "distances_Å": {"Ti–C": 2.047}, "Hirshfeld_charge_e": -0.08, "Hirshfeld_spin": -0.01}], "angles_degrees": {"C–Ti–C": [36, 109, 113], "C–Ti–Cp": [116, 126, 133]}, "zero_point_energy_eV": 5.352, "atoms_Å": "Ti 0.000 0.000 0.000; C 0.809 1.925 1.028; C -0.139 2.296 0.036; C 0.362 1.892 -1.231; C 1.626 1.273 -1.016; C 1.898 1.295 0.379; H 0.707 2.085 2.101; H -1.089 2.797 0.220; H -0.121 2.055 -2.195; H 2.279 0.863 -1.788; H 2.791 0.898 0.866; C 0.077 -1.980 -1.275; H 0.072 -2.756 -2.052; H 0.312 -1.056 -1.859; H -0.969 -1.939 -0.906; C 1.103 -2.307 -0.183; H 1.260 -1.545 0.629; H 2.104 -2.449 -0.612; H 0.814 -3.216 0.362; C -1.712 -0.015 1.122; H -2.560 0.032 0.410; H -1.911 0.680 1.948; H -1.673 -1.050 1.532"}}, {"species": "TiCpMe3⁻", "spin": "doublet", "⟨S²⟩_in_ωB97M-V": 0.75, "starts_relaxed": {"by the learned potential": 24, "by DFT": 2}, "in_ωB97X-D3(BJ)": {"parts": [{"part": "Ti", "count": 1, "Hirshfeld_charge_e": 0.32, "Hirshfeld_spin": 0.87}, {"part": "Cp", "count": 1, "distances_Å": {"Ti–C": [2.374, 2.41, 2.412, 2.518, 2.519]}, "Hirshfeld_charge_e": -0.3, "Hirshfeld_spin": 0.07}, {"part": "Me", "count": 3, "distances_Å": {"Ti–C": 2.18}, "Hirshfeld_charge_e": -0.35, "Hirshfeld_spin": 0.03}], "angles_degrees": {"C–Ti–C": [95, 110], "C–Ti–Cp": [113, 129]}, "zero_point_energy_eV": 5.058, "atoms_Å": "Ti 0.000 0.000 0.000; C 1.408 1.660 1.034; C 1.810 1.720 -0.329; C 2.381 0.479 -0.669; C 2.337 -0.357 0.482; C 1.759 0.383 1.547; H 0.895 2.452 1.582; H 1.640 2.557 -1.006; H 2.734 0.181 -1.657; H 2.665 -1.396 0.527; H 1.576 0.021 2.559; C -1.367 -1.029 1.352; H -1.623 -0.385 2.220; H -0.898 -1.949 1.761; H -2.319 -1.329 0.873; C 0.036 -1.587 -1.489; H -1.012 -1.689 -1.837; H 0.670 -1.423 -2.382; H 0.322 -2.566 -1.050; C -1.419 1.546 -0.577; H -1.840 2.071 0.305; H -2.262 1.013 -1.062; H -1.058 2.317 -1.285"}}], "notes_on_the_results": {"doubts": ["The singlet of TiMe3⁻ lies too close to its triplet to be sure of its spin."]}, "run_times": ["ωB97X-D3(BJ) relaxations of a neutral species, with its vibrations, and its single points in four functionals and with spin–orbit coupling, and its ions at that structure, its Hartree–Fock orbitals and its dipole in small fields, in PySCF, 2 runs (19 to 23 atoms): 1,512 to 1,789 s each on 8 vCPUs (AMD EPYC).", "search over the ions' shapes, conformers and spins, with the learned potential OrbMol-v2, 5 runs (4 to 23 atoms): 24 to 205 s each on 4 vCPUs (AMD EPYC).", "ωB97X-D3(BJ) relaxations of a cation, with its vibrations, and its single points in four functionals and with spin–orbit coupling, in PySCF, 2 runs (19 to 23 atoms): 903 to 3,003 s each on 8 vCPUs (AMD EPYC).", "ωB97X-D3(BJ) relaxations of an anion, with its vibrations, and its single points in four functionals and with spin–orbit coupling, in PySCF, 2 runs (19 to 23 atoms): 2,738 to 2,898 s each on 8 vCPUs (AMD EPYC, Intel Xeon).", "ωB97X-D3(BJ) relaxations of a neutral species, with its vibrations, and its single points in four functionals and with spin–orbit coupling, and its ions at that structure, its Hartree–Fock orbitals and its dipole in small fields, in PySCF, 3 runs (4 to 13 atoms): 35 to 889 s each on 4 vCPUs (AMD EPYC, Intel Xeon).", "ωB97X-D3(BJ) relaxations of a cation, with its vibrations, and its single points in four functionals and with spin–orbit coupling, in PySCF, 3 runs (4 to 13 atoms): 17 to 537 s each on 4 vCPUs (AMD EPYC).", "ωB97X-D3(BJ) relaxations of an anion, with its vibrations, and its single points in four functionals and with spin–orbit coupling, in PySCF, 3 runs (4 to 13 atoms): 29 to 1,040 s each on 4 vCPUs (AMD EPYC)."]}